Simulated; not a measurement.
{"layers_of": "(CH3)3CN", "formula": "C4H9N", "series": "Only the coverage changes.", "face": "Mo(111)", "about": "Part of a network of reactions for the thermal atomic layer deposition of Mo on itself. The slab was cut from the crystal at rev-vdW-DF2's lattice (a = 3.149 Å), and is 9.7 Å thick, with its lowest 50% of atoms held. In rev-vdW-DF2 its surface energy is 8% above that of the lowest face that was tried, (110). In rev-vdW-DF2's tests of this slab with Cl, CO and an adatom, a finer k-mesh than the energies' moved an energy of adsorption by up to 0.03 eV (1.5%), a wider cell (where the site was the same) by 0.010 eV (0.6%), and more held layers by 0.06 eV (3.7%), where the percentages are of those energies' mean size.", "method": "Plane-wave PAW DFT in our DFT code. rev-vdW-DF2 made the structures and vibrations, from starts that learned potentials proposed, and r²SCAN+rVV10, optB88-vdW and RPBE are single points on those structures. optB88-vdW is close kin to rev-vdW-DF2, so their agreement shows little. RPBE has no dispersion, so it binds large fragments too weakly, to the slab and to each other. A star marks what is adsorbed. Energies are electronic, with no zero-point energy unless they say so. PET-MAD ran with D3 dispersion. The slab is Mo108, with its lowest 54 atoms held, in a cell of 1.55 nm² by 30 Å, with a dipole correction. Its k-mesh is 2×2 shifted for structures and 2×2 shifted for energies, which are extrapolated from a Gaussian smearing of 0.2 eV. Each energy had a search for lower electronic states. rev-vdW-DF2's also tested for a magnet, and the other methods have spin only where it found one. Each layer is the lowest that was found with every copy whole and touching the slab, and with no atom of the slab over about 1.8 Å from its site. It has to repeat with the cell, so an order that doesn't fit is missed. Copies may not come within bonding distance, of about 1.25 single bonds, except by metal, Si or B atoms, or as bare P. Nothing here tests a layer against breaking up, or against a compound of the film. The cell holds only a few copies, and some counts can't pack evenly in it. So where the binding jumps, and by how much, depends on the cell as well as on the ligand. ", "known_errors": ["Against 9 binding energies of H, O and small molecules on Ru, Rh and Ir, derived from measurements, the mean absolute error was 0.33 eV (29% of the mean size) in rev-vdW-DF2, 0.49 (43%) in r²SCAN+rVV10, 0.33 (29%) in optB88-vdW and 0.29 (25%) in RPBE. In rev-vdW-DF2, all of them were too strong. RPBE's error is mostly that of NH₃ and two alkanes, which it binds too weakly or not at all. In rev-vdW-DF2, 7 differences between them of over 0.2 eV (0.61 on average) were 25% off, and 100% had the right sign. So rev-vdW-DF2 missed our pass mark (0.2 eV and 25%, with differences under 50% off and 85% right in sign). Trends between faces are barely tested. No measured case had a halogen, a precursor or a large ligand, or was on Mo or a compound.", "Against the 7 densest layers seen in vacuum on Ru and Rh, the mean absolute error was 0.10 of a layer (17% of the mean size) in rev-vdW-DF2, 0.14 (23%) in r²SCAN+rVV10, 0.10 (17%) in optB88-vdW and 0.08 (14%) in RPBE. Ours end where one more molecule binds by under 30 kT, partly at assumed temperatures, and Cl's and Br's were 56% and 31% too dense in rev-vdW-DF2, though slow sticking may limit the measured ones. Against 2 measured falls of binding with coverage on Ru, the mean absolute error was 0.18 eV (41% of the mean size) in rev-vdW-DF2, 0.15 (34%) in r²SCAN+rVV10, 0.18 (40%) in optB88-vdW and 0.07 (16%) in RPBE. So rev-vdW-DF2 met our pass mark (20% in the layers, and 0.2 eV and 50% in the falls). No measured case was of a large ligand, or on Mo or a compound.", "For 42 random fragments and faces, a search twice as long from another seed differed by 0.010 eV a copy on average over 216 counts (4% of their mean change with coverage), and 0.24 at worst, where no atom of the slab had moved by over 0.8 Å. Where one had, it was 0.037 eV a copy on average over 69 counts (11% of their mean change with coverage), and 0.23 at worst.", "In 54 random cases with no spin in the narrower cells, VASP's r²SCAN+rVV10 gave the changes in a copy's mean energy with coverage within 0.011 eV of this program's on average (2.4% of their mean size), and 0.05 eV at worst."], "search": "At each count the learned potential PET-MAD began 48 to 128 relaxations, of ordered and random arrangements and of changes to the lowest. Another learned potential also ranked the lowest, with short anneals. DFT relaxed up to 5 of each count, and a lower one may exist.", "reaction": "4 CH4(g) + NH3(g) → (CH3)3CN* + 5 H2(g)", "how_to_read": "A further copy's energy is the mean for those added since the row before. Structures have z from the clean slab's highest atom, and leave out H. Distances between copies leave out H.", "clean_face_in_rev-vdW-DF2": {"sides_Å": [[13.36, 0.0], [-6.68, 11.57]], "repeats_of_its_smallest_cell": 9, "work_function_eV": 4.27, "highest_atoms_Å": "Mo 0.00 2.57 -1.44; Mo -2.23 6.43 -1.44; Mo -4.45 10.28 -1.44; Mo 4.45 2.57 -1.44; Mo 2.23 6.43 -1.44; Mo 0.00 10.28 -1.44; Mo 8.91 2.57 -1.44; Mo 6.68 6.43 -1.44; Mo 4.45 10.28 -1.44; Mo 2.23 1.29 -0.72; Mo 0.00 5.14 -0.72; Mo -2.23 9.00 -0.72; Mo 6.68 1.28 -0.72; Mo 4.45 5.14 -0.72; Mo 2.23 9.00 -0.72; Mo 11.13 1.28 -0.72; Mo 8.91 5.14 -0.72; Mo 6.68 9.00 -0.72; Mo 0.00 0.00 0.00; Mo -2.22 3.85 0.00; Mo -4.45 7.71 0.00; Mo 4.46 0.00 0.00; Mo 2.23 3.85 0.00; Mo 0.00 7.71 0.00; Mo 8.91 0.00 0.00; Mo 6.68 3.85 0.00; Mo 4.46 7.71 0.00"}, "layers": [{"copies": 1, "per_nm²": 0.6, "each_further_copy_eV": {"rev-vdW-DF2": 1.44, "r²SCAN+rVV10": 1.67, "optB88-vdW": 1.34, "RPBE": 3.17, "range": "1.83 eV, 96% of their mean size (0.33 eV without RPBE)", "signs": "agree"}, "in_rev-vdW-DF2": {"copies_by_their_bonds": {"N to 2 Mo": 1}, "bonds_to_the_slab_Å": {"N–Mo": "2.00"}, "mean_bader_charge_e": -0.86, "work_function_eV": 3.86, "largest_move_of_a_slab_atom_Å": 0.11, "structure_Å": "C -6.48 10.44 2.65; C -6.19 8.93 2.57; C -7.42 8.14 3.05; C -4.96 8.58 3.43; N -5.91 8.58 1.18"}}, {"copies": 2, "per_nm²": 1.3, "each_further_copy_eV": {"rev-vdW-DF2": 1.44, "r²SCAN+rVV10": 1.66, "optB88-vdW": 1.32, "RPBE": 3.18, "range": "1.86 eV, 98% of their mean size (0.34 eV without RPBE)", "signs": "agree"}, "mean_of_all_copies_eV": {"rev-vdW-DF2": 1.44, "r²SCAN+rVV10": 1.66, "optB88-vdW": 1.33, "RPBE": 3.17}, "in_rev-vdW-DF2": {"copies_by_their_bonds": {"N to 2 Mo": 2}, "bonds_to_the_slab_Å": {"N–Mo": "1.99 to 2.01"}, "to_the_nearest_other_copy_Å": "4.68", "mean_bader_charge_e": -0.88, "work_function_eV": 3.55, "largest_move_of_a_slab_atom_Å": 0.11, "structure_Å": "C 3.29 0.37 2.74; C 1.86 0.92 2.58; C 1.83 2.40 3.02; C 0.88 0.10 3.43; N 1.48 0.84 1.18; C 2.45 10.44 2.66; C 2.76 8.93 2.57; C 1.56 8.13 3.10; C 4.02 8.61 3.40; N 3.00 8.58 1.18"}}, {"copies": 3, "per_nm²": 1.9, "each_further_copy_eV": {"rev-vdW-DF2": 1.42, "r²SCAN+rVV10": 1.65, "optB88-vdW": 1.29, "RPBE": 3.19, "range": "1.90 eV, 101% of their mean size (0.36 eV without RPBE)", "signs": "agree"}, "mean_of_all_copies_eV": {"rev-vdW-DF2": 1.43, "r²SCAN+rVV10": 1.66, "optB88-vdW": 1.31, "RPBE": 3.18}, "in_rev-vdW-DF2": {"copies_by_their_bonds": {"N to 2 Mo": 3}, "bonds_to_the_slab_Å": {"N–Mo": "1.99 to 2.01"}, "to_the_nearest_other_copy_Å": "4.56 to 4.62", "mean_bader_charge_e": -0.89, "work_function_eV": 3.31, "largest_move_of_a_slab_atom_Å": 0.11, "structure_Å": "C 4.20 6.57 2.68; C 3.88 5.07 2.58; C 2.60 4.75 3.37; C 5.06 4.25 3.14; N 3.68 4.72 1.18; C -0.92 7.65 3.39; C -1.85 8.57 2.59; C -1.75 10.01 3.11; C -3.31 8.08 2.71; N -1.46 8.54 1.18; C 12.49 0.81 2.71; C 11.33 1.82 2.58; C 11.64 3.09 3.39; C 10.03 1.17 3.11; N 11.15 2.17 1.18"}}, {"copies": 4, "per_nm²": 2.6, "each_further_copy_eV": {"rev-vdW-DF2": 1.68, "r²SCAN+rVV10": 1.98, "optB88-vdW": 1.5, "RPBE": 3.88, "range": "2.38 eV, 105% of their mean size (0.48 eV without RPBE)", "signs": "agree"}, "mean_of_all_copies_eV": {"rev-vdW-DF2": 1.49, "r²SCAN+rVV10": 1.74, "optB88-vdW": 1.36, "RPBE": 3.35}, "in_rev-vdW-DF2": {"copies_by_their_bonds": {"N to 2 Mo": 3, "N to 3 Mo": 1}, "bonds_to_the_slab_Å": {"N–Mo": "1.98 to 2.22"}, "to_the_nearest_other_copy_Å": "3.86 to 3.93", "mean_bader_charge_e": -0.91, "work_function_eV": 3.21, "largest_move_of_a_slab_atom_Å": 0.34, "structure_Å": "C 10.54 -0.05 2.86; C 10.81 1.42 2.51; C 12.31 1.70 2.69; C 10.03 2.34 3.48; N 10.37 1.71 1.12; C -0.87 5.55 3.34; C 0.45 5.88 2.62; C 1.04 7.16 3.22; C 1.46 4.73 2.79; N 0.16 6.07 1.21; C 6.59 0.50 3.38; C 5.73 1.47 2.55; C 4.30 1.49 3.10; C 6.31 2.90 2.62; N 5.73 1.02 1.17; C 7.27 9.63 3.31; C 7.03 8.30 2.59; C 7.88 7.19 3.25; C 5.55 7.92 2.66; N 7.43 8.44 1.19"}}, {"copies": 5, "per_nm²": 3.2, "each_further_copy_eV": {"rev-vdW-DF2": 1.89, "r²SCAN+rVV10": 2.02, "optB88-vdW": 1.79, "RPBE": 4.8, "range": "3.01 eV, 115% of their mean size (0.23 eV without RPBE)", "signs": "agree"}, "mean_of_all_copies_eV": {"rev-vdW-DF2": 1.57, "r²SCAN+rVV10": 1.79, "optB88-vdW": 1.44, "RPBE": 3.64}, "in_rev-vdW-DF2": {"copies_by_their_bonds": {"N to 2 Mo": 3, "C to 1 Mo; N to 4 Mo": 1, "N to 3 Mo": 1}, "bonds_to_the_slab_Å": {"C–Mo": "2.62", "N–Mo": "1.97 to 2.28"}, "to_the_nearest_other_copy_Å": "3.35 to 3.70", "mean_bader_charge_e": -0.94, "work_function_eV": 2.99, "largest_move_of_a_slab_atom_Å": 0.33, "structure_Å": "C 8.89 6.54 2.51; C 9.47 5.13 2.58; C 8.42 4.19 3.18; C 10.71 5.18 3.49; N 9.78 4.70 1.21; C -2.08 1.78 2.77; C -0.73 1.95 2.07; C 0.14 0.74 2.46; C 0.01 3.21 2.51; N -0.97 2.00 0.57; C 3.01 4.58 3.65; C 4.19 4.56 2.66; C 4.90 3.22 2.85; C 5.14 5.72 2.99; N 3.74 4.66 1.27; C 1.68 10.49 2.82; C 2.65 9.36 2.47; C 1.97 8.01 2.70; C 3.89 9.46 3.37; N 3.06 9.50 1.06; C -1.99 11.20 3.34; C -2.50 9.91 2.69; C -4.01 9.82 3.02; C -1.72 8.72 3.26; N -2.33 9.99 1.24"}}, {"copies": 6, "per_nm²": 3.9, "each_further_copy_eV": {"rev-vdW-DF2": 3.14, "r²SCAN+rVV10": 3.35, "optB88-vdW": 3.01, "RPBE": 5.83, "range": "2.82 eV, 74% of their mean size (0.34 eV without RPBE)", "signs": "agree"}, "mean_of_all_copies_eV": {"rev-vdW-DF2": 1.83, "r²SCAN+rVV10": 2.05, "optB88-vdW": 1.7, "RPBE": 4.01}, "in_rev-vdW-DF2": {"copies_by_their_bonds": {"N to 2 Mo": 2, "H to 1 Mo; N to 4 Mo": 1, "C to 1 Mo; N to 3 Mo": 1, "N to 3 Mo": 1, "N to 1 Mo": 1}, "bonds_to_the_slab_Å": {"C–Mo": "2.62", "H–Mo": "2.13", "N–Mo": "1.81 to 2.23"}, "to_the_nearest_other_copy_Å": "3.07 to 3.26", "mean_bader_charge_e": -0.92, "work_function_eV": 2.98, "largest_move_of_a_slab_atom_Å": 0.59, "structure_Å": "C 7.69 2.59 2.46; C 8.89 3.43 2.02; C 8.88 4.81 2.69; C 10.13 2.65 2.46; N 8.91 3.66 0.52; C -0.83 8.77 2.24; C -2.13 9.57 2.41; C -1.88 11.06 2.71; C -2.83 8.92 3.62; N -2.87 9.56 1.11; C 5.51 9.48 2.53; C 7.02 9.46 2.40; C 7.56 10.64 3.23; C 7.49 8.07 2.86; N 7.42 9.65 1.00; C 1.02 5.41 2.69; C -0.20 4.52 2.60; C -1.20 5.07 3.64; C 0.21 3.08 2.97; N -0.73 4.56 1.22; C 4.00 6.13 2.74; C 4.71 4.77 2.63; C 5.72 4.81 3.81; C 3.83 3.55 2.90; N 5.27 4.67 1.26; C 1.08 10.98 4.31; C 2.34 10.68 3.47; C 2.54 9.14 3.51; C 3.50 11.42 4.19; N 2.21 11.10 2.08"}}, {"copies": 7, "per_nm²": 4.5, "each_further_copy_eV": {"rev-vdW-DF2": 4.15, "r²SCAN+rVV10": 4.3, "optB88-vdW": 4.06, "RPBE": 7.49, "range": "3.43 eV, 69% of their mean size (0.24 eV without RPBE)", "signs": "agree"}, "mean_of_all_copies_eV": {"rev-vdW-DF2": 2.17, "r²SCAN+rVV10": 2.37, "optB88-vdW": 2.04, "RPBE": 4.5}, "in_rev-vdW-DF2": {"copies_by_their_bonds": {"N to 2 Mo": 2, "N to 1 Mo": 1, "H to 1 Mo; N to 2 Mo": 1, "C to 1 Mo; N to 2 Mo": 1, "H to 1 Mo; N to 4 Mo": 1, "C to 1 Mo (×2); H to 1 Mo; N to 3 Mo": 1}, "bonds_to_the_slab_Å": {"C–Mo": "2.60 to 2.65", "H–Mo": "2.08 to 2.16", "N–Mo": "1.81 to 2.22"}, "to_the_nearest_other_copy_Å": "3.15 to 3.20", "mean_bader_charge_e": -0.91, "work_function_eV": 2.98, "largest_move_of_a_slab_atom_Å": 0.37, "structure_Å": "C 2.64 9.07 3.59; C 2.77 10.61 3.42; C 1.92 11.31 4.50; C 4.22 11.01 3.70; N 2.45 11.02 2.05; C 3.47 5.48 2.67; C 4.76 4.66 2.64; C 5.68 5.24 3.74; C 4.47 3.23 3.09; N 5.29 4.67 1.26; C 2.20 0.76 3.28; C 1.38 1.81 2.53; C 1.24 3.05 3.40; C -0.04 1.28 2.34; N 1.95 2.13 1.22; C -0.29 9.43 2.42; C -1.62 10.16 2.46; C -1.30 11.66 2.46; C -2.33 9.82 3.79; N -2.38 9.91 1.22; C 7.70 2.33 2.37; C 8.86 3.25 2.02; C 10.14 2.57 2.48; C 8.64 4.55 2.78; N 8.91 3.58 0.53; C -1.46 4.81 3.82; C -0.97 5.58 2.55; C -1.99 6.69 2.33; C 0.38 6.20 2.94; N -0.89 4.82 1.27; C 5.64 8.24 2.28; C 7.07 8.78 2.39; C 7.23 9.62 3.67; C 8.07 7.64 2.56; N 7.43 9.45 1.11"}}, {"copies": 8, "per_nm²": 5.2, "mean_of_all_copies_eV": {"rev-vdW-DF2": 2.87, "r²SCAN+rVV10": 3.11, "optB88-vdW": 2.76, "RPBE": 5.3}, "in_rev-vdW-DF2": {"copies_by_their_bonds": {"N to 1 Mo": 2, "C to 1 Mo (×3); H to 1 Mo (×2); N to 3 Mo": 1, "H to 1 Mo; N to 2 Mo": 1, "C to 1 Mo; H to 1 Mo; N to 3 Mo": 1, "C to 1 Mo (×3); H to 1 Mo (×2); N to 4 Mo": 1, "N to 4 Mo": 1, "C to 1 Mo (×2); H to 1 Mo; N to 3 Mo": 1}, "bonds_to_the_slab_Å": {"C–Mo": "2.50 to 2.67", "H–Mo": "1.99 to 2.12", "N–Mo": "1.85 to 2.35"}, "to_the_nearest_other_copy_Å": "3.00 to 3.05", "mean_bader_charge_e": -0.92, "work_function_eV": 3.05, "largest_move_of_a_slab_atom_Å": 0.81, "structure_Å": "C 5.10 8.16 2.53; C 3.57 8.31 2.37; C 3.12 8.65 3.83; C 3.02 6.93 2.05; N 3.31 9.14 1.12; C 0.16 4.29 2.83; C -0.39 5.68 2.61; C 0.13 6.52 3.80; C -1.89 5.58 2.69; N -0.05 6.12 1.25; C 10.99 2.24 2.64; C 10.94 0.73 2.56; C 9.52 0.23 2.79; C 11.68 0.18 3.81; N 11.33 0.30 1.16; C -5.85 12.96 2.11; C -5.08 11.65 1.93; C -5.94 10.46 2.29; C -3.87 11.84 2.82; N -4.66 11.53 0.49; C -1.77 9.28 2.71; C -0.71 10.06 1.96; C 0.60 9.52 2.45; C -0.67 11.55 2.26; N -0.92 9.81 0.49; C -5.82 7.46 4.57; C -4.47 7.96 3.99; C -4.36 9.38 4.63; C -3.33 7.24 4.79; N -4.44 7.80 2.46; C 2.36 3.08 4.64; C 3.45 3.67 3.68; C 3.84 4.97 4.43; C 4.68 2.73 3.76; N 3.07 3.83 2.25; C 6.72 5.06 2.26; C 7.97 4.16 2.34; C 8.75 4.63 3.56; C 7.56 2.72 2.55; N 8.72 4.19 1.05"}}, {"copies": 9, "per_nm²": 5.8, "mean_of_all_copies_eV": {"rev-vdW-DF2": 3.39, "r²SCAN+rVV10": 3.65, "optB88-vdW": 3.29, "RPBE": 5.8}, "in_rev-vdW-DF2": {"copies_by_their_bonds": {"N to 1 Mo": 6, "C to 1 Mo (×2); C to 2 Mo; H to 1 Mo (×3); N to 4 Mo": 3}, "bonds_to_the_slab_Å": {"C–Mo": "2.30 to 2.47", "H–Mo": "1.97 to 2.05", "N–Mo": "1.81 to 2.34"}, "to_the_nearest_other_copy_Å": "2.82 to 2.87", "mean_bader_charge_e": -0.82, "work_function_eV": 3.37, "largest_move_of_a_slab_atom_Å": 0.51, "structure_Å": "C 1.47 5.66 3.57; C 2.53 4.59 3.66; C 2.25 3.69 4.90; C 3.80 5.33 4.09; N 2.55 4.10 2.25; C -5.21 9.52 3.57; C -4.15 8.45 3.66; C -4.43 7.54 4.90; C -2.88 9.19 4.09; N -4.13 7.95 2.25; C 3.10 8.56 4.29; C 4.46 8.61 3.58; C 5.44 8.03 4.65; C 4.89 10.06 3.37; N 4.40 8.06 2.20; C -3.58 4.70 4.29; C -2.22 4.76 3.58; C -1.24 4.17 4.65; C -1.79 6.20 3.36; N -2.28 4.20 2.20; C 3.10 0.84 4.29; C 4.46 0.90 3.58; C 5.44 0.31 4.65; C 4.89 2.34 3.37; N 4.40 0.35 2.20; C 8.15 1.80 3.57; C 9.21 0.74 3.66; C 8.93 -0.17 4.90; C 10.48 1.48 4.09; N 9.23 0.24 2.25; C -1.29 1.02 1.50; C 0.19 1.51 1.66; C 0.17 2.49 2.79; C 1.00 0.32 2.12; N 0.82 2.09 0.43; C -1.29 8.73 1.50; C 0.19 9.22 1.66; C 0.17 10.20 2.79; C 1.00 8.03 2.12; N 0.82 9.80 0.43; C 5.39 4.87 1.50; C 6.87 5.37 1.66; C 6.85 6.34 2.79; C 7.68 4.17 2.12; N 7.50 5.95 0.43"}}], "denser_layers": "The search stopped once further copies bound over 3.5 eV more weakly than a lone one on PET-MAD. Beyond 7 in the cell further copies bind over 3.5 eV more weakly than a lone one in rev-vdW-DF2, so those rows are forced packings. A real layer may saturate well before that, or take up more by rebuilding the face further.", "whether_the_methods_agree_on_further_copies": {"margin_eV": 0.05, "on_each_member's_sign": {"agree": 7, "disagree": 0}, "on_each_pair's_order": {"agree": 17, "disagree": 0, "too_close_to_tell": 4}}, "doubts": ["Some of these results are doubtful; see the notes after them."], "notes_on_the_results": {"doubts": ["With 8 in the cell, atoms of the slab move by up to 0.8 Å, which the listed structures don't show. So those energies include a lifting of atoms or a rebuilding of the face, which wasn't searched for itself. They can lie several eV a cell above the lowest, so no further copy's energy is listed between such a row and the next."]}, "run_times": ["a search for a fragment's layers with the learned potential PET-MAD (234 atoms): 5,965 s on 16 vCPUs (AMD EPYC).", "anneals by molecular dynamics, and relaxations with a learned potential, and not DFT, 9 runs (122 to 234 atoms): 104 to 158 s each on one shared H100.", "relaxations with a learned potential, and not DFT, 9 runs (122 to 234 atoms): 2 to 4 s each on one shared H100.", "rev-vdW-DF2 relaxation of a slab in our DFT code, 39 runs (108 to 234 atoms): 110 to 3,088 s each on 16 vCPUs (AMD EPYC, Intel Xeon).", "rev-vdW-DF2 single point on a slab in our DFT code, with a search for lower electronic states, 11 runs (108 to 234 atoms): 114 to 2,818 s each on 16 vCPUs (AMD EPYC, Intel Xeon).", "r²SCAN+rVV10 single point on a slab in our DFT code, with a search for lower electronic states, 10 runs (108 to 234 atoms): 324 to 1,718 s each on 16 vCPUs (AMD EPYC, Intel Xeon).", "optB88-vdW single point on a slab in our DFT code, with a search for lower electronic states, 10 runs (108 to 234 atoms): 102 to 398 s each on 16 vCPUs (AMD EPYC, Intel Xeon).", "RPBE single point on a slab in our DFT code, with a search for lower electronic states, 10 runs (108 to 234 atoms): 70 to 230 s each on 16 vCPUs (AMD EPYC, Intel Xeon)."]}